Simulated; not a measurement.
{"material": "amorphous Sb₉Se₉₁", "family": "infrared chalcogenide glasses", "design": {"base": "Se", "second": "Sb", "second_percent": 9, "third": null, "third_percent": 0, "fourth": null, "fourth_percent": 0}, "nominal_atomic_percent": {"Sb": 9.0, "Se": 91.0}, "method": "One cell of this glass. A learned potential (a NEP) made a melt of about 101 atoms at 1400 K. The DFT code then cooled it on r²SCAN+rVV10's own forces, from 1200 to 300 K at 14 K/ps under 0.3 GPa, at Γ, with large-core PAW datasets, a cutoff of 300 eV, a smearing of 0.15 eV, steps of 10 fs and a loose convergence of the electrons. It then relaxed the atoms and the volume at 0 K, with its usual datasets. One cell's values scatter about the glass's. The load was chosen to bring six trial glasses near their measured densities when a learned potential cooled them. So fast a quench leaves more disorder than a real glass has, and the composition may really crystallise or unmix. The DFT code calculated the cells in r²SCAN+rVV10 at Γ, without spin. A cell counts as relaxed if no force is over 0.15 eV/Å. A learned potential proposes how the ions follow a strain or a field, and directions in which it slides are pinned. That can leave one cell's modulus a fifth too high. The moduli are Voigt's averages, an upper bound. Neighbours are counted within 0.4 Å of the sum of their covalent radii but not across four-membered rings, and their means are over the atoms. The mean bond length averages each kind of bond's median. The formation energy is from the elements' crystals, in the same build and at the same cutoff but on their own k-meshes, with no correction. The electrons' responses are plain r²SCAN's. ε∞ and the Born charges are by perturbation theory, on a shifted 2×2×2 mesh. The spectrum is the DFT code's, of independent electrons on a 2×2×2 mesh, with the empty bands raised by HSE06's shift. Tauc's line is fitted where α is 100,000 to 400,000 per cm. The index is at 1550 nm, from that spectrum alone. The index leaves out the defects' absorption, below the Tauc gap or under 0.25 eV in r²SCAN. From that cut up to the foot of the range of Tauc's fit, or to 0.2 eV above the cut if that is higher, ε₂ is capped by a curve of Tauc's form, (1 − cut/E)², which is scaled to meet the spectrum there, so that ε₂ falls to zero with no step. That shape is a choice. The cut, and the share of ε₂ that the cap keeps, are the whole glass's. A nearly gapless cell's index can be a fifth from the others'.", "check_against_measurements": "None of these values has been checked against measurements.", "atoms_in_the_cell": {"Sb": 8, "Se": 90}, "density_g_per_cm3": 4.261, "youngs_modulus_gpa": null, "mean_coordination": 2.082, "mean_bond_length_angstrom": 2.414, "formation_energy_ev_per_atom": 0.026, "static_dielectric_constant": 8.047, "refractive_index": 2.572, "tauc_gap_ev": null, "bulk_modulus_gpa": null, "shear_modulus_gpa": null, "electronic_dielectric_constant": 6.774, "hse06_gap_between_levels_at_gamma_ev": 1.882, "failures": [], "structure_relaxed_by_dft": {"cubic_cell_side_angstrom": 14.658, "positions_angstrom": {"Sb": [[11.026, 11.747, 8.511], [9.654, 10.341, 0.692], [12.661, 8.744, 1.579], [0.757, 0.194, 1.236], [8.557, 5.963, 14.607], [6.797, 5.008, 10.908], [7.378, 12.28, 10.403], [9.811, 2.728, 1.946]], "Se": [[9.51, 8.745, 6.271], [10.051, 8.705, 13.345], [14.226, 11.075, 12.986], [6.325, 7.186, 8.125], [4.504, 9.995, 9.911], [12.446, 13.118, 4.093], [6.508, 14.239, 0.154], [6.431, 6.252, 13.13], [12.44, 5.361, 10.029], [2.712, 2.969, 9.948], [13.026, 14.544, 5.879], [1.318, 12.552, 8.087], [2.014, 5.624, 12.019], [7.518, 10.271, 12.091], [8.881, 0.338, 7.261], [6.507, 12.763, 5.99], [12.147, 7.736, 13.863], [1.848, 7.937, 12.084], [12.981, 2.071, 5.032], [8.742, 3.506, 11.621], [0.458, 2.347, 4.059], [4.055, 10.228, 1.479], [8.163, 9.691, 4.576], [11.443, 10.053, 6.515], [12.023, 0.971, 8.883], [1.036, 12.289, 1.671], [3.325, 2.285, 12.067], [5.555, 13.921, 12.672], [5.779, 13.861, 4.018], [7.68, 3.629, 0.854], [3.196, 12.505, 6.692], [3.764, 2.015, 2.178], [8.517, 11.178, 8.346], [7.77, 0.339, 3.465], [5.159, 10.223, 12.141], [4.462, 7.67, 9.452], [7.301, 0.682, 9.013], [3.276, 0.421, 0.52], [1.929, 2.617, 5.862], [3.179, 10.042, 3.637], [11.275, 5.956, 6.549], [13.915, 5.466, 4.183], [10.264, 8.528, 2.475], [0.739, 12.734, 3.953], [6.191, 10.488, 5.579], [8.162, 3.715, 5.029], [11.59, 10.129, 10.45], [13.528, 3.544, 10.964], [9.541, 13.642, 10.983], [1.384, 4.689, 6.856], [5.949, 3.105, 5.019], [5.561, 1.479, 11.902], [6.205, 9.265, 1.602], [12.532, 4.468, 7.781], [10.146, 5.015, 12.745], [12.94, 7.216, 5.373], [3.126, 6.13, 6.194], [5.87, 6.961, 1.822], [10.24, 12.355, 4.428], [5.29, 0.902, 7.848], [11.377, 2.512, 14.515], [1.25, 8.977, 7.387], [14.656, 7.537, 8.763], [9.903, 13.576, 13.314], [3.934, 4.044, 1.02], [11.884, 1.834, 11.052], [2.647, 13.866, 4.849], [1.639, 1.049, 8.951], [12.184, 0.388, 0.69], [13.921, 0.115, 13.799], [8.087, 6.174, 4.819], [10.351, 2.113, 7.632], [0.471, 0.273, 10.782], [9.143, 13.311, 2.594], [2.809, 6.405, 3.895], [2.059, 13.604, 11.96], [14.608, 10.906, 7.098], [12.067, 11.223, 0.916], [1.831, 5.083, 1.065], [1.331, 11.421, 11.461], [10.566, 5.155, 2.666], [5.907, 6.569, 4.175], [1.561, 8.362, 3.495], [5.175, 3.158, 7.263], [8.11, 6.858, 9.622], [0.717, 4.605, 13.703], [14.536, 8.503, 10.882], [12.807, 5.415, 2.072], [12.35, 11.895, 11.856], [8.516, 0.626, 14.133]]}}, "notes_on_the_results": {"why_null": "Values of tauc_gap_ev that aren't known to be sound are left out. Values of youngs_modulus_gpa, bulk_modulus_gpa and shear_modulus_gpa that aren't known to be sound are left out."}, "run_times": ["melt and quench on a learned NEP in LAMMPS, and an anneal on PET-MAD-S 1.6, of which only 4 hot melts are used here, 6 runs (97 to 104 atoms): 864 to 1,100 s each on 4 vCPUs (AMD EPYC, Intel Xeon).", "r²SCAN+rVV10 dynamics in the DFT code, for one of a quench's four stages, 16 runs (98 to 104 atoms): 163 to 216 s each on one H100.", "r²SCAN+rVV10 relaxation, 4 runs (98 to 104 atoms): 217 to 299 s each on 8 vCPUs (AMD EPYC, Intel Xeon).", "r²SCAN optical spectrum and HSE06 levels in the DFT code, 4 runs (98 to 104 atoms): 123 to 284 s each on 16 vCPUs (AMD EPYC, Intel Xeon).", "r²SCAN+rVV10 elastic constants in the DFT code, with the ions' moves proposed by the learned potential PET-MAD-S 1.6, 4 runs (98 to 104 atoms): 201 to 417 s each on 16 vCPUs (AMD EPYC, Intel Xeon).", "r²SCAN response to a field in the DFT code, 4 runs (98 to 104 atoms): 20 to 28 s each on one H100.", "r²SCAN+rVV10 force constants in the DFT code, along moves proposed by the learned potential PET-MAD-S 1.6, 4 runs (98 to 104 atoms): 130 to 321 s each on 16 vCPUs (AMD EPYC, Intel Xeon)."]}